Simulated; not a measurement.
{"formula": "VPd2Pt3", "space_group": "P2_1/m", "property": "magnetic moments under pressure", "method": {"name": "r²SCAN, from cells of slightly less and more volume with the shape and atoms relaxed, at 0 K", "program": "dft", "known_error": "In our tests of r²SCAN on three strongly magnetic metals, the net moment's fall with pressure was within 12% of the measured one in two of them, but three times too small in YFe₂, and in 29 crystals whose d ln m/d ln V was 1 or more, another meta-GGA found no magnetic order in half, and typically differed by a factor of two in the rest."}, "notes": ["The values leave out spin–orbit coupling.", "The remaining notes are on the crystal's structure and ground state.", "r²SCAN can give a metal moments that are too large, or that the real one lacks, and can choose the wrong order."], "values": {"log_moment_slope_with_log_volume": 3.18, "hydrostatic_bulk_modulus_GPa": 227}, "structure": {"cell": {"a": 5.533, "b": 3.877, "c": 8.257, "beta": 90.35}, "sites": [["V", "2e", 0.1267, 0.25, 0.2545], ["Pd", "2e", 0.1217, 0.25, 0.9191], ["Pd", "2e", 0.6282, 0.25, 0.587], ["Pt", "2e", 0.119, 0.25, 0.5852], ["Pt", "2e", 0.6327, 0.25, 0.2482], ["Pt", "2e", 0.6322, 0.25, 0.9089]], "relaxed_in": "r²SCAN", "starting_structure": "a calculated one from the Alexandria database"}, "ground_state": {"method": "r²SCAN", "program": "dft", "energy_above_hull_meV_per_atom": 14, "magnetic_order": "antiferromagnetic"}, "notes_on_the_results": {"notes": ["With 2% less and more volume (steps of 0.02 in ln V), and the shape and atoms relaxed, in the same magnetic order, the pressure changes by +4.78 and −4.29 GPa, which is a bulk modulus of 227 GPa. Each 1% of volume changes a by 0.33%, b by 0.33% and c by 0.34%, and the angles too.", "The integral of the spin density's size, which is 0.30 μB per atom, changes by −6.57% when squeezed and by +6.16% when stretched, so d ln m/d ln V is 3.18."]}, "run_times": {"this_property": ["r²SCAN relaxation in a fixed cell, 11 runs (24 atoms, 240 k-points, spin-polarised): from 84 s (1 step) to 5.9 min (3 steps) on 16 vCPUs, summing to 36 min."]}}